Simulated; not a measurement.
{"formula": "KTl2PaI8", "space_group": "P2/m", "property": "relaxed structure and formation energy", "method": {"name": "r²SCAN+rVV10", "program": "dft", "known_error": "On compounds of Pa to Cm in our tests, with or without rVV10, it missed over 50 measured formation enthalpies by 0.07 to 0.08 eV per atom and 147 volumes by 2.2% on average. Its competing phases and elements may have used any of our builds. Put on one zero, their energies agreed within 0.13 meV per atom in nine of ten, but about one magnetic run in fifty ended in another state."}, "notes": ["The values with spin–orbit coupling rest on a further run, with no atom moved. All the others leave it out. With Pa to Cm we haven't tested the coupling's effect on the formation energy against measurement, and it can differ much between functionals and between programs.", "The hull is built from a list of measured and predicted phases of these elements, in the same method. Most of those were relaxed by a learned potential and then loosely by DFT, which in a few left the potential's cell as it was.", "In our tests the cohesive energies of Th to Cm missed by up to 1 eV per atom.", "Without spin–orbit coupling, which lowers free atoms of Tl, Pb, Bi and Po, the cohesive energy is too high.", "A label such as I1 counts that element's sites, in the structure's order.", "Our list of phases has no other structure of this formula, so none was compared.", "Few compounds of Pa have been made, so a missing competing phase is likelier than usual.", "Protactinium has no stable isotope, so this crystal is radioactive.", "Where empty 5f levels set the gap, that in r²SCAN+rVV10 can be far narrower than a hybrid functional's, and we haven't tested it against measurement.", "With spin–orbit coupling a gap in r²SCAN+rVV10 is usually too narrow, so it needn't be nearer the real one than the gap without."], "values": {"formation_energy_eV_per_atom": -0.983, "energy_above_hull_meV_per_atom": 58, "cohesive_energy_eV_per_atom": 2.99, "band_gap_eV": 0.8, "gap_is_direct": true, "least_direct_gap_eV": 0.8, "density_g_per_cm3": 4.92, "volume_Å3_per_atom": 47.61, "magnetic_order": "none", "formation_energy_with_spin_orbit_eV_per_atom": -0.961, "band_gap_with_spin_orbit_eV": 0.66, "least_direct_gap_with_spin_orbit_eV": 0.7, "dimensions_of_bonding": 3, "is_polar": false, "nearest_neighbours_Å": {"Pa–I": 2.93, "Tl–I": 3.21, "K–I": 3.38}, "neighbours": {"K": "6 I (2 at 3.38 and 4 at 3.49 Å) [KI₆ octahedron, angles 74 to 106°]", "Tl": "6 I (2 at 3.21, 2 at 3.50 and 2 at 3.71 Å) [TlI₆ octahedron, uneven bonds, angles 78 to 104°]", "Pa": "6 I (2 at 2.93 and 4 at 2.95 Å) [PaI₆ octahedron]", "I1": "2 Tl at 3.21 Å and 1 K at 3.38 Å", "I2": "1 Pa at 2.93 Å and 2 Tl at 3.71 Å", "I3": "1 Pa at 2.95 Å, 1 K at 3.49 Å and 1 Tl at 3.50 Å"}, "lowest_mixture_of_other_formulas": [{"formula": "TlPaI6", "space_group": "C2/m", "share_of_atoms": 0.667, "formation_energy_eV_per_atom": -0.958, "structure_is_from": "Alexandria"}, {"formula": "TlI", "space_group": "Cmcm", "share_of_atoms": 0.167, "formation_energy_eV_per_atom": -0.724, "structure_is_from": "the Materials Project"}, {"formula": "KI", "space_group": "Fm-3m", "share_of_atoms": 0.167, "formation_energy_eV_per_atom": -1.693, "structure_is_from": "the Materials Project"}], "energy_above_that_mixture_meV_per_atom": 58}, "structure": {"cell": {"a": 7.096, "b": 9.681, "c": 8.321, "beta": 91.75}, "sites": [["K", "1a", 0, 0, 0], ["Tl", "2l", 0.5, 0.2406, 0.5], ["Pa", "1b", 0, 0.5, 0], ["I", "2m", 0.2682, 0, 0.6717], ["I", "2n", 0.2003, 0.5, 0.6973], ["I", "4o", 0.2602, 0.2867, 0.1297]], "relaxed_in": "r²SCAN+rVV10", "before_relaxation": {"source": "a calculated one from the Alexandria database", "space_group": "P2/m", "cell": {"a": 7.53, "b": 10.193, "c": 8.357, "beta": 90.22}, "sites": [["K", "1a", 0, 0, 0], ["Tl", "2l", 0.5, 0.2315, 0.5], ["Pa", "1b", 0, 0.5, 0], ["I", "2m", 0.2784, 0, 0.6739], ["I", "2n", 0.2006, 0.5, 0.6992], ["I", "4o", 0.2404, 0.2951, 0.1301]]}}, "notes_on_the_results": {"notes": ["DFT reaches this structure both by itself and after a learned potential has taken the relaxation's first steps. No distortion of lower symmetry was looked for, except any that an order of spins or orbitals brings, so the crystal may be unstable against one.", "Through its 6 I, Tl shares edges with 2 Tl, and corners with 4 Pa. Through its 6 I, Pa shares corners with 8 Tl. That count leaves out K.", "The formation energy is relative to bcc K, hcp Tl, tetragonal Pa and solid I₂.", "No moments survive from a start with parallel spins.", "The band gap is direct, at the zone-boundary point k = (0.5, 0, 0). The conduction bands are as low at the zone-boundary point k = (0.5, 0, −0.5), to within 0.01 eV. Here k is in the reciprocal axes of the conventional cell.", "Spin–orbit coupling changes the gap by at most a third, and on average narrows the direct gaps by under a third of the least one, so the bands are taken not to be inverted by it."]}, "run_times": {"relaxation_and_ground_state": ["The learned potential PET-MAD, first guess at the structure, which DFT may not use (12 atoms): 23 s on 4 vCPUs (Intel Xeon).", "r²SCAN+rVV10 single point, 3 runs (12 atoms): from 31 s (16 k-points, spin-polarised) to 32 s (24 k-points) on 4 vCPUs (Intel Xeon), summing to 95 s.", "r²SCAN+rVV10 single point, 2 runs (12 atoms, 96 k-points): 15 to 20 s each on 16 vCPUs (Intel Xeon).", "r²SCAN+rVV10 relaxation, 5 runs (12 atoms): from 12 s (36 k-points, 2 steps) to 47 s (36 k-points, 12 steps) on 16 vCPUs (Intel Xeon), summing to 1.9 min.", "r²SCAN+rVV10 single point with band energies, 3 runs (12 atoms, 54 k-points): from 7 s (bands at 19 k-points) to 38 s (bands at 100 k-points) on 16 vCPUs, summing to 53 s.", "r²SCAN+rVV10+SOC single point with band energies, 2 runs (12 atoms, 24 k-points): 13 s (with a search for the band edges over many further k-points) and 35 s (bands at 13 k-points) on 16 vCPUs.", "Together these used 75 vCPU-minutes."]}}